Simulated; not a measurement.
{"formula": "DyZn12", "space_group": "I4/mmm", "property": "surface energy and work function", "of": {"face": "(1 0 0)", "terminations": ["Zn, with Zn at 0.63 Å and 4 Zn at 0.91 Å beneath it as cut", "DyZn4, with Zn at 1.27 Å beneath it as cut"]}, "method": {"name": "r²SCAN on a slab", "program": "our DFT code", "known_error": "In our r²SCAN tests, work functions were 0.2 eV too low on average and up to 0.7 (37 faces of 16 crystals), and five elements' mean surface energies within 21% of measurement; compounds' are untested."}, "notes": ["The surface stress is rough: in our test on one face of a metal, it went from 0.8 to 1.9 N/m with the mesh and the thickness.", "The cut breaks 42.5 Zn–Zn (2.55 to 3.13 Å) and 15.6 Dy–Zn (3.10 to 3.35 Å) bonds per nm², for the two new faces together.", "The slab's two sides differ, so its energy and stress are their means, and any pair of numbers is in the order of the terminations.", "The slab is bare and stoichiometric. A learned potential (PET-OMat) chose its cut and starting positions, from which r²SCAN relaxed it, with its middle held. A reconstruction may have been missed, and no other thickness was tried.", "The remaining notes are on the crystal's structure and ground state.", "Dy is calculated as trivalent, with its 4f electrons held in the core, so their moment and levels are left out. Its PAW file is pslibrary's, regenerated with an added f projector that was set by agreement with VASP."], "caution": "Some of these results are doubtful; see the notes after them.", "structure": {"cell": {"a": 8.745, "c": 5.115}, "sites": [["Dy", "2a", 0, 0, 0], ["Zn", "8f", 0.25, 0.25, 0.25], ["Zn", "8i", 0.3544, 0, 0], ["Zn", "8j", 0.2823, 0.5, 0]], "relaxed_in": "r²SCAN", "starting_structure": "a calculated one from the Materials Project", "slab": {"atoms": 39, "thickness_A": 13.1, "surface_cell": {"a": 5.11, "b": 8.75, "gamma": 90.0}}}, "values": {"mean_surface_energy_J_per_m2": 1.17, "work_function_eV": [4.25, 4.37], "mean_tensile_surface_stress_averaged_over_directions_N_per_m": 2.0, "outer_atoms_move_out_from_slab_middle_A": [{"Zn": -0.25}, {"Dy": -0.07, "Zn": {"least": 0.05, "greatest": 0.17}}]}, "ground_state": {"method": "r²SCAN", "program": "our DFT code", "energy_above_hull_meV_per_atom": 0, "magnetic_order_without_4f_moments": "none"}, "notes_on_the_results": {"notes": ["Relaxing moves Zn atoms by up to 1.3 Å, so the values are of a face that has rearranged, and may no longer end as it was cut.", "Another cut of this face gives 1.18 J/m², as the mean of its two sides."]}, "run_times": {"this_property": ["The learned potential PET-OMat, first guess at the structure, which DFT may not use (13 atoms): 8 s on 4 vCPUs (AMD EPYC).", "The learned potential PET-OMat, screening and relaxations of candidate slabs, 3 runs (at most 112 atoms): from 1.7 min (1 face) to 4.4 min (12 faces) on 16 vCPUs, summing to 7.9 min.", "Our DFT code, r²SCAN relaxation in a fixed cell, 8 runs (cell with vacuum): from 46 s (39 atoms, 36 k-points, 5 steps) to 3.9 min (78 atoms, 20 k-points, 5 steps) on 16 vCPUs, summing to 14 min.", "Our DFT code, r²SCAN single point, 15 runs: from 12 s (13 atoms, 11×11×11 k-mesh) to 4.1 min (39 atoms, 81 k-points, cell with vacuum) on 16 vCPUs, summing to 25 min.", "Together these used 13 vCPU-hours.", "These runs were for 8 cuts of its faces together."]}}